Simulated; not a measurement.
{"material": "amorphous La₇₉Zr₂₁ oxide", "family": "amorphous high-κ oxides", "design": {"base": "La", "second": "Zr", "second_percent": 21, "third": null, "third_percent": 0, "fourth": null, "fourth_percent": 0, "nitrogen": 0}, "nominal_atomic_percent": {"La": 30.33, "O": 61.61, "Zr": 8.06}, "method": "One cell of this glass, which learned potentials quenched from the melt and DFT then relaxed. One cell's values scatter about the glass's. Springs kept the hot anions from pairing. So fast a quench leaves more disorder than a real glass has, and the composition may really crystallise or unmix. VASP then calculated the cells in r²SCAN+rVV10 at one k-point, without spin. A learned potential proposes how the ions follow a strain or a field, and directions in which it slides are pinned. That can leave one cell's modulus a fifth too high. The moduli are Voigt's averages, an upper bound. Neighbours are counted within 1.32 times the cation's usual distance to its three nearest anions, and their means are over the cations. The mean bond length averages each kind of bond's median. The formation energy is from the elements' crystals and molecules, with no correction. The electrons' responses are plain r²SCAN's. The spectrum is of independent electrons on a finer mesh, with the empty bands raised by HSE06's shift. Tauc's line is fitted where α is 30,000 to 200,000 per cm, and no gap is given where it ends well below the cells' lowest transitions. The index is at 633 nm, from ε∞ in a finite field, with that spectrum's dispersion.", "check_against_measurements": {"summary": "Against measurements on dense films and bulk glasses of oxides and oxynitrides, this method's mean error, and its root-mean-square error in a change, were: density 1% low and 5% (45 cases); Young's modulus 18% low and 21% (29 cases); index 1% high and 3% (34 cases); dielectric constant κ 3% low and 37% (76 cases); Tauc gap 13% low and 23% (31 cases, and 1 with no value). Over amorphous materials of all sorts, they were 1% high and 2% for 50 bond lengths, and 1% high and 13% for 53 coordination numbers. No formation energy or thermal conductivity was compared.", "properties": {"density": {"bar": "met", "least_change_taken_as_resolved": "12%"}, "Young's modulus": {"bar": "missed, with an error in a change of 21% (23% among films), against a bar of 11% and 64% for predicting no change", "least_change_taken_as_resolved": "26%"}, "refractive index": {"bar": "missed, with an error in a change of 4.1% among films, against a bar of 3.5% and 19% for predicting no change", "least_change_taken_as_resolved": "7%"}, "dielectric constant κ": {"bar": "missed, with an error in a change of 37% (45% among films), against a bar of 15% and 90% for predicting no change", "least_change_taken_as_resolved": "57%"}, "Tauc gap": {"bar": "missed, with an error in a change of 23%, against a bar of 9% and 39% for predicting no change", "least_change_taken_as_resolved": "26%"}, "mean bond length": {"bar": "missed, with an error in a change of 2.7% among films, against a bar of 2% and 22% for predicting no change", "least_change_taken_as_resolved": "4%"}, "mean coordination number": {"bar": "missed, with an error in a change of 13% (15% among films), against a bar of 10% and 69% for predicting no change", "least_change_taken_as_resolved": "17%"}}}, "known_limit": "In the comparison with measurements, five of nine films with much La or Zr had a calculated κ of 1.6 to 1.8 times the measured one, though two of LaLuO₃ had a third too little. So a rise in κ that comes from adding either may not be real.", "atoms_in_the_cell": {"La": 30, "O": 61, "Zr": 8}, "density_g_per_cm3": 6.065, "youngs_modulus_gpa": 85.942, "mean_coordination": 6.579, "mean_bond_length_angstrom": 2.4, "formation_energy_ev_per_atom": -3.703, "static_dielectric_constant": 26.14, "refractive_index": 2.087, "tauc_gap_ev": 5.061, "bulk_modulus_gpa": 94.49, "shear_modulus_gpa": 31.868, "electronic_dielectric_constant": 4.215, "hse06_gap_between_levels_at_gamma_ev": 4.838, "failures": [], "structure_from_the_learned_potential": {"cubic_cell_side_angstrom": 11.76, "positions_angstrom": {"La": [[8.331, 8.201, 6.329], [6.254, 8.222, 9.469], [11.483, 10.39, 8.217], [7.712, 3.487, 5.202], [0.56, 6.298, 9.2], [2.242, 0.232, 6.441], [5.011, 3.532, 1.613], [11.422, 0.067, 0.415], [8.759, 9.924, 2.898], [6.754, 2.315, 10.236], [6.273, 7.092, 1.052], [2.61, 6.317, 3.258], [2.201, 4.272, 6.153], [0.737, 3.896, 0.659], [10.141, 6.082, 2.785], [10.715, 2.464, 8.78], [2.845, 1.328, 10.113], [5.564, 11.059, 7.567], [3.992, 5.079, 9.768], [2.467, 10.194, 3.25], [8.543, 1.831, 1.917], [5.711, 0.725, 3.969], [5.646, 10.732, 0.561], [3.019, 8.293, 6.988], [2.735, 9.345, 10.431], [11.168, 1.324, 4.318], [11.663, 8.216, 5.386], [8.144, 5.287, 8.422], [9.537, 7.972, 10.875], [8.693, 0.026, 6.437]], "O": [[1.807, 4.701, 10.544], [7.628, 10.195, 8.135], [10.123, 5.748, 10.327], [0.812, 3.106, 4.678], [3.42, 3.736, 8.04], [3.634, 11.351, 11.275], [9.347, 0.579, 8.625], [7.191, 11.756, 2.137], [0.548, 6.162, 1.624], [5.326, 4.118, 5.633], [0.808, 1.824, 1.974], [7.327, 10.32, 4.934], [1.078, 8.28, 3.179], [4.685, 5.807, 1.957], [4.036, 1.615, 2.57], [9.696, 4.41, 4.305], [10.321, 8.682, 1.353], [9.023, 0.681, 11.517], [1.812, 11.091, 8.935], [3.388, 2.184, 5.458], [0.68, 8.251, 7.734], [2.576, 4.016, 2.398], [9.568, 7.975, 4.169], [10.171, 6.507, 6.796], [6.739, 8.7, 2.653], [11.59, 0.746, 6.758], [0.518, 7.978, 10.925], [8.854, 1.422, 4.559], [1.608, 0.396, 4.171], [4.735, 10.624, 2.795], [1.698, 9.804, 5.708], [7.479, 5.812, 6.074], [4.354, 9.388, 8.571], [6.459, 0.024, 10.142], [4.541, 2.945, 11.036], [8.369, 7.603, 8.695], [4.082, 1.037, 8.066], [8.608, 6.392, 1.103], [10.27, 0.029, 2.425], [0.549, 5.914, 4.981], [6.419, 1.349, 6.327], [4.438, 10.701, 5.505], [8.82, 3.456, 9.902], [10.099, 3.96, 1.164], [6.683, 2.763, 3.181], [10.086, 9.869, 6.322], [7.058, 5.954, 10.703], [2.809, 7.016, 9.061], [10.31, 10.177, 10.266], [6.266, 3.505, 8.315], [1.378, 10.031, 0.969], [3.442, 6.261, 5.717], [5.812, 8.078, 5.933], [0.452, 1.763, 10.674], [7.29, 3.382, 0.506], [7.651, 9.413, 11.165], [0.32, 4.307, 7.574], [5.541, 6.274, 8.192], [9.433, 3.587, 7.017], [3.826, 8.253, 3.773], [4.861, 8.541, 11.466]], "Zr": [[8.448, 11.122, 10.066], [4.923, 2.655, 7.052], [2.294, 2.222, 3.358], [5.506, 9.251, 4.221], [8.762, 4.731, 11.597], [0.442, 8.237, 1.179], [10.789, 4.85, 6.016], [5.475, 6.057, 6.258]]}}, "structure_relaxed_by_dft": {"cubic_cell_side_angstrom": 11.716, "positions_angstrom": {"La": [[8.304, 8.169, 6.271], [6.235, 8.164, 9.424], [11.496, 10.196, 8.159], [7.675, 3.464, 5.161], [0.645, 6.208, 9.225], [2.198, 0.249, 6.462], [4.983, 3.502, 1.596], [11.381, 0.056, 0.395], [8.732, 9.896, 2.87], [6.83, 2.293, 10.135], [6.254, 7.071, 1.047], [2.587, 6.3, 3.221], [2.241, 4.266, 6.162], [0.738, 3.852, 0.67], [10.151, 6.022, 2.789], [10.663, 2.39, 8.726], [2.882, 1.373, 10.074], [5.593, 11.004, 7.491], [4.078, 5.044, 9.77], [2.44, 10.179, 3.284], [8.523, 1.852, 1.881], [5.731, 0.715, 3.947], [5.6, 10.68, 0.56], [3.045, 8.29, 6.938], [2.743, 9.319, 10.394], [11.075, 1.372, 4.257], [11.618, 8.129, 5.342], [8.181, 5.272, 8.337], [9.529, 7.977, 10.809], [8.74, 0.063, 6.464]], "O": [[1.887, 4.661, 10.575], [7.649, 10.141, 8.142], [10.132, 5.766, 10.308], [0.78, 3.081, 4.794], [3.403, 3.658, 8.069], [3.599, 11.328, 11.229], [8.861, 0.855, 8.659], [7.155, 0.005, 2.097], [0.558, 6.16, 1.572], [5.252, 4.101, 5.603], [0.775, 1.847, 2.028], [7.244, 10.296, 4.941], [1.041, 8.266, 3.165], [4.653, 5.776, 1.917], [3.993, 1.58, 2.565], [9.724, 4.249, 4.222], [10.305, 8.783, 1.288], [9.025, 0.698, 11.486], [1.795, 11.049, 8.866], [3.373, 2.169, 5.431], [0.699, 8.094, 7.679], [2.551, 4.003, 2.487], [9.536, 7.938, 4.1], [10.108, 6.409, 6.659], [6.7, 8.647, 2.673], [11.32, 0.734, 6.868], [0.501, 8.021, 10.833], [8.748, 1.362, 4.513], [1.535, 0.397, 4.206], [4.704, 10.562, 2.802], [1.607, 9.808, 5.771], [7.441, 5.789, 5.956], [4.37, 9.371, 8.529], [6.398, 0.02, 10.184], [4.563, 2.918, 10.994], [8.374, 7.571, 8.634], [4.087, 1.002, 8.009], [8.616, 6.415, 1.104], [10.24, 0.031, 2.417], [0.538, 5.856, 4.874], [6.394, 1.356, 6.281], [4.337, 10.663, 5.502], [8.834, 3.521, 9.857], [10.057, 3.942, 1.156], [6.643, 2.774, 3.144], [10.058, 9.798, 6.27], [7.019, 5.956, 10.664], [2.876, 6.976, 9.054], [10.269, 10.235, 10.153], [6.267, 3.515, 8.254], [1.438, 9.986, 0.971], [3.41, 6.247, 5.717], [5.763, 8.081, 5.965], [0.464, 1.783, 10.664], [7.271, 3.403, 0.477], [7.619, 9.371, 11.152], [0.323, 4.256, 7.569], [5.57, 6.229, 8.14], [9.396, 3.52, 6.933], [3.765, 8.227, 3.851], [4.83, 8.49, 11.42]], "Zr": [[8.37, 11.097, 10.04], [4.915, 2.637, 7.024], [2.296, 2.206, 3.408], [5.472, 9.218, 4.216], [8.738, 4.753, 11.556], [0.445, 8.238, 1.155], [10.798, 4.729, 5.946], [5.46, 6.04, 6.211]]}}, "run_times": ["melt and quench on the learned potential PET-MAD-S 1.6, 6 runs (99 atoms): 3,971 to 9,924 s each on 4 vCPUs (Intel Xeon).", "r²SCAN+rVV10 relaxation in VASP, 6 runs (99 atoms): 905 to 1,813 s each on 16 vCPUs (AMD EPYC, Intel Xeon).", "r²SCAN response to a field in VASP, 4 runs (99 atoms): 2,465 to 4,924 s each on 16 vCPUs (AMD EPYC, Intel Xeon).", "r²SCAN+rVV10 force constants in VASP, 4 runs (99 atoms): 1,096 to 1,319 s each on 16 vCPUs (Intel Xeon).", "r²SCAN+rVV10 elastic constants in VASP, 6 runs (99 atoms): 1,874 to 4,278 s each on 16 vCPUs (AMD EPYC, Intel Xeon).", "HSE06 levels in VASP, 4 runs (99 atoms): 408 to 672 s each on 16 vCPUs (AMD EPYC, Intel Xeon).", "r²SCAN optical spectrum in VASP, 4 runs (99 atoms): 1,427 to 2,105 s each on 16 vCPUs (AMD EPYC, Intel Xeon)."]}